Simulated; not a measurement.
{"formula": "EuSn3", "space_group": "Pm-3m", "property": "Bader charges", "method": {"name": "r²SCAN, with Bader's analysis of the density", "program": "our DFT code", "known_error": "In our tests on over 100 crystals, our DFT code's and VASP's mean charges of an element differed by 0.01 e in the median, and by about 0.3 e at most, in perchlorates, where our DFT code's match a calculation with all the electrons."}, "notes": ["A Bader charge is not an oxidation state: in a salt it's usually smaller, and in an alloy it also counts how the atoms share the space.", "Our own script averages the atoms' charges, and gives any maximum of the density on a bond between two like atoms of a non-metal or metalloid to those atoms.", "Electrons between the atoms, as in an electride, count as an atom's unless the density has a maximum there.", "The values leave out spin–orbit coupling.", "The remaining notes are on the crystal's structure and ground state.", "r²SCAN puts Eu's filled 4f levels too high, which narrows the gap of a compound of divalent Eu or closes it, and its volume can be 5% too small.", "r²SCAN can choose the wrong magnetic order in a metal."], "caution": "The crystal's structure or ground state is in some doubt; see the notes after the results.", "values": {"mean_charges_e": {"Eu": 1.21, "Sn": -0.4}, "mean_basin_volumes_Å3": {"Eu": 20.1, "Sn": 29.2}}, "structure": {"cell": {"a": 4.756}, "sites": [["Eu", "1a", 0, 0, 0], ["Sn", "3c", 0, 0.5, 0.5]], "relaxed_in": "r²SCAN", "starting_structure": "a calculated one from the Materials Project"}, "ground_state": {"method": "r²SCAN", "program": "our DFT code", "energy_above_hull_meV_per_atom": 0, "magnetic_order": "antiferromagnetic"}, "notes_on_the_results": {"notes": ["The remaining notes are on the crystal's structure and ground state.", "Learned potentials relaxed some other structures of this formula and put them higher, and DFT didn't calculate them, so one may still be lower."]}, "run_times": {"this_property": ["Our DFT code, r²SCAN single point with Bader charges (8 atoms, 432 k-points, spin-polarised): 24 s on 4 vCPUs (AMD EPYC)."]}}